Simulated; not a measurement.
{"formula": "C10H10LiNO3", "space_group": "C2", "property": "Seebeck coefficient against doping and temperature", "of": {"carriers": "electrons"}, "method": {"name": "Boltzmann equation at a constant relaxation time, on HSE06's bands with spin–orbit coupling, as our own script fitted them to its levels and r²SCAN's", "program": "The DFT code and BoltzTraP2 26.3.1", "known_error": "In our only tests with gaps over 1 eV in r²SCAN, on three oxides and TiCoSb, whose gaps reach 2.2 eV, it fell short of all 14 measured coefficients, typically by a third. Our checks add no k-points between the lines that a note describes, so a value can occasionally be off by several times what they show, above all where many bands cross near an edge, as in a supercell."}, "notes": ["Each mass is that of one parabolic band with as many electrons and the same conductivity or Seebeck coefficient.", "While one sign of carrier conducts, the coefficient depends on how the relaxation time changes with energy, and not on its length. The second set of values has scattering in proportion to the density of states, which in doped crystals missed measurements by more, nearly always falling short, and sometimes had the wrong sign.", "The highest power factor is sought among the dopings of 10¹⁷ to 10²¹ per cm³ that give the coefficient the carriers' own sign, and leave the Fermi level within 0.5 eV of the gap.", "Doping only moves the Fermi level in the static crystal's bands, which is crude at 10²¹ per cm³. Phonon drag and polarons are left out, and whether the crystal can be so doped or so heated isn't calculated.", "The remaining notes are on the crystal's structure and ground state.", "The gap in r²SCAN+rVV10 is typically 20 to 30% too narrow, by our tests."], "caution": "Some of these results are doubtful; see the notes after them.", "structure": {"cell": {"a": 14.362, "b": 5.045, "c": 13.557, "beta": 112.73}, "sites": [["Li", "4c", 0.1913, 0.0058, 0.01], ["C", "4c", 0.0045, 0.2224, 0.7492], ["C", "4c", 0.0043, 0.3752, 0.1583], ["C", "4c", 0.0959, 0.5121, 0.9105], ["C", "4c", 0.127, 0.7083, 0.626], ["C", "4c", 0.1297, 0.524, 0.549], ["C", "4c", 0.154, 0.6041, 0.2873], ["C", "4c", 0.1943, 0.6949, 0.7305], ["C", "4c", 0.2018, 0.3278, 0.5792], ["C", "4c", 0.2271, 0.8093, 0.3145], ["C", "4c", 0.2297, 0.9953, 0.2347], ["O", "4c", 0.0952, 0.7571, 0.9217], ["O", "4c", 0.166, 0.9824, 0.138], ["O", "4c", 0.1716, 0.3619, 0.9506], ["N", "4c", 0.0844, 0.5733, 0.1921], ["H", "4c", 0.0219, 0.2341, 0.1064], ["H", "4c", 0.0239, 0.3532, 0.6958], ["H", "4c", 0.0637, 0.0756, 0.7824], ["H", "4c", 0.0652, 0.1162, 0.2963], ["H", "4c", 0.0709, 0.8655, 0.6022], ["H", "4c", 0.075, 0.5366, 0.4675], ["H", "4c", 0.0871, 0.7145, 0.1378], ["H", "4c", 0.1556, 0.4659, 0.3493], ["H", "4c", 0.1926, 0.8372, 0.7898], ["H", "4c", 0.2055, 0.1828, 0.5214]], "relaxed_in": "r²SCAN+rVV10", "starting_structure": "a measured one from the Crystallography Open Database"}, "values": {"net_doping_per_cm3": [1e+18, 1e+19, 1e+20, 1e+21], "seebeck_coefficient_microvolt_per_K": {"300 K": [-728, -530, -330, -121], "600 K": [-756, -557, -358, -150], "900 K": [-767, -568, -369, -162]}, "seebeck_coefficient_with_scattering_by_density_of_states_microvolt_per_K": {"300 K": [-760, -562, -362, -153], "600 K": [-781, -583, -383, -172], "900 K": [-785, -586, -387, -176]}, "seebeck_coefficient_by_axis_microvolt_per_K": {"best conducting": {"300 K": [-729, -530, -331, -122], "600 K": [-756, -557, -358, -150], "900 K": [-767, -569, -369, -162]}, "second": {"300 K": [null, null, null, null], "600 K": [null, null, null, null], "900 K": [null, null, null, null]}, "third": {"300 K": [null, null, null, null], "600 K": [null, null, null, null], "900 K": [null, null, null, null]}}, "conductivity_over_relaxation_time_1e18_per_ohm_m_s": {"300 K": [0.0074, 0.074, 0.74, 7.2], "600 K": [0.0068, 0.068, 0.68, 6.5], "900 K": [0.0062, 0.062, 0.62, 5.8]}, "conductivity_over_relaxation_time_by_axis_1e18_per_ohm_m_s": {"best conducting": {"300 K": [0.022, 0.22, 2.2, 21], "600 K": [0.02, 0.2, 2.0, 19], "900 K": [0.018, 0.18, 1.8, 17]}, "second": {"300 K": [null, null, null, null], "600 K": [null, null, null, null], "900 K": [null, null, null, null]}, "third": {"300 K": [null, null, null, null], "600 K": [null, null, null, null], "900 K": [null, null, null, null]}}, "fermi_level_above_the_conduction_band_bottom_eV": {"300 K": [-0.17, -0.11, -0.05, 0.03], "600 K": [-0.37, -0.25, -0.13, 0.01], "900 K": [-0.58, -0.4, -0.22, -0.01]}, "conductivity_mass_in_electron_masses": {"300 K": [3.8, 3.8, 3.8, 3.9], "600 K": [4.1, 4.1, 4.1, 4.3], "900 K": [4.6, 4.6, 4.6, 4.8]}, "seebeck_mass_in_electron_masses": {"300 K": [6.2, 6.1, 6.0, 4.6], "600 K": [3.8, 3.8, 3.7, 3.0], "900 K": [2.8, 2.8, 2.7, 2.3]}, "highest_power_factor_over_relaxation_time_1e10_W_per_m_K2_s": {"300 K": 13, "600 K": 16, "900 K": 16}, "doping_at_that_power_factor_per_cm3": {"300 K": 5e+20, "600 K": 6e+20, "900 K": 7e+20}, "seebeck_coefficient_at_that_power_factor_microvolt_per_K": {"300 K": -187, "600 K": -193, "900 K": -194}, "gap_of_these_bands_eV": 2.97}, "ground_state": {"method": "r²SCAN+rVV10", "program": "dft", "energy_above_hull_meV_per_atom": 158, "magnetic_order": "none"}, "notes_on_the_results": {"notes": ["The bands are r²SCAN's, corrected by a fit to HSE06's own levels at 36 k-points. Near the edges the fit misses a point that is left out of it by about 1 meV, on average.", "The bands have a gap of 2.97 eV, against a gap of 2.29 eV in r²SCAN with spin–orbit coupling.", "The sums count the calculated bands' states within 1.2 eV of the band edges, with BoltzTraP2's limit on the Fermi function's argument (fd._FD_XMAX) set to 60. For the second set, our script finds the mean squared velocity at each energy in bins of 0.005 meV, on up to eight randomly shifted k-meshes.", "BoltzTraP2 interpolated the bands from 162 k-points that symmetry leaves distinct, and misses further points near the edges by about 1 meV. The crystal's lattice planes lie up to 12.5 Å apart, so each k-point near a band edge was put on a line of 12 across the zone, at right angles to those planes. As a check, the sums were repeated with lines of half as many, and with a Fourier series that is smoother from one line to the next, each time with other random shifts. That changes the given tables of Seebeck coefficients and conductivities by 4% or less, with a coefficient's size taken as at least 86 μV/K and at most 500. The values along an axis are null wherever it conducts under 2% as well as the best, since the fit's errors of a few meV can exceed the bands' own dispersion along it.", "The values without an axis are for grains of all orientations side by side. In so low a symmetry the axes are the conductivity's principal ones, which are found anew at each doping and temperature. It can conduct under 5% as well along the second and along the third as it does at best, so the coefficient there is of little use.", "The remaining notes are on the crystal's structure and ground state.", "Its volume ends 5% smaller than in the measured structure from which it began. The calculation leaves out thermal and zero-point expansion."]}, "run_times": {"this_property": ["r²SCAN single point, 2 runs (50 atoms): 8 s (25 k-points) and 21 s (120 k-points) on 16 vCPUs (AMD EPYC).", "r²SCAN single point with band energies, 3 runs (50 atoms, 25 k-points): from 14 s (bands at 20 k-points) to 32 s (bands at 78 k-points) on 16 vCPUs (AMD EPYC), summing to 68 s.", "r²SCAN+SOC single point with band energies, 4 runs (50 atoms, 25 k-points): from 26 s (bands at 6 k-points) to 58 s (bands at 32 k-points) on 16 vCPUs (Intel Xeon), summing to 2.9 min.", "Gaussian-process model of a hybrid's correction to the bands, 3 runs: 1 to 2 s each on 4 vCPUs (AMD EPYC), summing to 5 s.", "HSE06+SOC single point with band energies, 4 runs (50 atoms, 15 k-points, light settings): from 1.7 min to 4.1 min (both of those: bands at 9 k-points) on 32 vCPUs, summing to 13 min.", "r²SCAN+SOC single point with band energies, 2 runs (50 atoms, 25 k-points, bands at 61 k-points): 2.4 to 2.6 min each on 16 vCPUs (Intel Xeon).", "BoltzTraP2, band interpolation and Boltzmann transport, 3 runs (50 atoms, 4 bands): from 11 s to 11 s (both of those: 162 irreducible k-points) on 4 vCPUs (AMD EPYC), summing to 33 s.", "Together these used 9.3 vCPU-hours."]}}